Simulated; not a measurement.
{"formula": "Na2Hg2PoO6", "space_group": "C2/m", "property": "spin–orbit splittings at the band edges", "method": {"name": "r²SCAN with spin–orbit coupling", "program": "dft", "known_error": "In our tests on 11 semiconductors with no atom heavier than tellurium, r²SCAN's split-off energies were typically 5% under the measured ones (in Carrier and Wei, arXiv:cond-mat/0403409), while its gaps are usually too narrow, and its spin splittings have had only one test against measurement (Sakano et al., arXiv:1205.3005)."}, "notes": ["The bands, and so the gap, were made self-consistent with spin–orbit coupling, with no atom moved.", "The crystal has an inversion, which with time reversal keeps every level twofold, so no band's spins are split.", "Coordinates of k are in the reciprocal axes of the conventional cell.", "The remaining notes are on the crystal's structure and ground state.", "Nearly all the compounds of Po from which the hull is built are copies of like elements' compounds, so a missing competing phase is likelier than usual."], "caution": "The crystal's structure or ground state is in some doubt; see the notes after the results.", "structure": {"cell": {"a": 5.926, "b": 10.222, "c": 5.882, "beta": 94.24}, "sites": [["Na", "4g", 0, 0.3402, 0], ["Hg", "4h", 0, 0.1574, 0.5], ["Po", "2a", 0, 0, 0], ["O", "4i", 0.2637, 0, 0.814], ["O", "8j", 0.1524, 0.1517, 0.2047]], "relaxed_in": "r²SCAN", "starting_structure": "a guess, made by putting other elements into another crystal's structure, with its cell estimated from like compounds, by learned potentials and a fit to DFT's volumes"}, "values": {"r²SCAN_gap_without_the_coupling_eV": 1.77, "r²SCAN_gap_with_the_coupling_eV": 1.79, "valence_top_at": "zone-boundary point k = (0.5, 0.5, 0)", "conduction_bottom_at": "Γ", "valence_spin_splitting_meV": 0, "valence_spin_splitting_coefficient_α_eV_Å": 0, "conduction_spin_splitting_meV": 0, "conduction_spin_splitting_coefficient_α_eV_Å": 0}, "ground_state": {"method": "r²SCAN", "program": "dft", "energy_above_hull_meV_per_atom": 22, "magnetic_order": "none"}, "notes_on_the_results": {"notes": ["Without the coupling, neither edge is a threefold level that lies clear of the other bands, so no split-off energy is given.", "The remaining notes are on the crystal's structure and ground state.", "Spin–orbit coupling narrows the gap in r²SCAN little, if at all. In our tests on such compounds of Pb, Bi or Po, that gap was typically 20 to 30% narrower than HSE06's, which may itself be too wide."]}, "run_times": {"this_property": ["r²SCAN+SOC single point with band energies (11 atoms, 60 k-points, with a search for the band edges over many further k-points): 3.4 min on 16 vCPUs (Intel Xeon)."]}}